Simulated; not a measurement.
{"formula": "YMg2Au4Sn", "space_group": "R-3m", "property": "Bader charges", "method": {"name": "r²SCAN, with Bader's analysis of the density", "program": "our DFT code", "known_error": "In our tests on over 100 crystals, our DFT code's and VASP's mean charges of an element differed by 0.01 e in the median, and by about 0.3 e at most, in perchlorates, where our DFT code's match a calculation with all the electrons."}, "notes": ["Sites are numbered by element in the order of the structure's list, and are given only where an element's atoms differ by 0.05 e or more.", "A Bader charge is not an oxidation state: in a salt it's usually smaller, and in an alloy it also counts how the atoms share the space.", "Our own script averages the atoms' charges, and gives any maximum of the density on a bond between two like atoms of a non-metal or metalloid to those atoms.", "Electrons between the atoms, as in an electride, count as an atom's unless the density has a maximum there.", "The values leave out spin–orbit coupling."], "values": {"mean_charges_e": {"Y": 1.82, "Mg": 1.6, "Au": -1.36, "Sn": 0.43}, "charges_of_unlike_sites_e": {"Au1": -1.22, "Au2": -1.5}, "mean_basin_volumes_Å3": {"Y": 15.1, "Mg": 6.3, "Au": 28.5, "Sn": 21.2}}, "structure": {"cell": {"a": 4.597, "c": 26.674}, "sites": [["Y", "3a", 0, 0, 0], ["Mg", "6c", 0, 0, 0.2464], ["Au", "6c", 0, 0, 0.1165], ["Au", "6c", 0, 0, 0.3877], ["Sn", "3b", 0, 0, 0.5]], "relaxed_in": "r²SCAN", "starting_structure": "a calculated one from the Alexandria database"}, "ground_state": {"method": "r²SCAN", "program": "our DFT code", "energy_above_hull_meV_per_atom": 128, "magnetic_order": "none"}, "run_times": {"this_property": ["Our DFT code, r²SCAN single point with Bader charges (8 atoms, 578 k-points): 33 s on 4 vCPUs (Intel Xeon)."]}}